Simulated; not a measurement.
{"formula": "La2Cu3Al5", "space_group": "Ibam", "property": "Bader charges", "method": {"name": "r²SCAN, with Bader's analysis of the density", "program": "our DFT code", "known_error": "In our tests on over 100 crystals, our DFT code's and VASP's mean charges of an element differed by 0.01 e in the median, and by about 0.3 e at most, in perchlorates, where our DFT code's match a calculation with all the electrons."}, "notes": ["Sites are numbered by element in the order of the structure's list, and are given only where an element's atoms differ by 0.05 e or more.", "A Bader charge is not an oxidation state: in a salt it's usually smaller, and in an alloy it also counts how the atoms share the space.", "Our own script averages the atoms' charges, and gives any maximum of the density on a bond between two like atoms of a non-metal or metalloid to those atoms.", "Electrons between the atoms, as in an electride, count as an atom's unless the density has a maximum there."], "structure": {"cell": {"a": 10.473, "b": 12.108, "c": 6.057}, "sites": [["La", "8j", 0.2508, 0.3719, 0], ["Cu", "4a", 0, 0, 0.25], ["Cu", "8j", 0.1288, 0.6231, 0], ["Al", "4b", 0.5, 0, 0.25], ["Al", "8g", 0, 0.2571, 0.25], ["Al", "8j", 0.1338, 0.1149, 0]], "relaxed_in": "r²SCAN", "starting_structure": "a calculated one from the Alexandria database"}, "values": {"mean_charges_e": {"La": 1.43, "Cu": -1.79, "Al": 0.5}, "charges_of_unlike_sites_e": {"Cu1": -1.33, "Cu2": -2.02, "Al1": 0.99, "Al2": 0.36, "Al3": 0.39}, "mean_basin_volumes_Å3": {"La": 22.5, "Cu": 23.6, "Al": 15.2}}, "ground_state": {"method": "r²SCAN", "program": "our DFT code", "energy_above_hull_meV_per_atom": 20, "magnetic_order": "none"}, "run_times": {"this_property": ["Our DFT code, r²SCAN single point with Bader charges (20 atoms, 256 k-points): 30 s on 16 vCPUs (AMD EPYC)."]}}